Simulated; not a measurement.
{"formula": "ErFe6Ga6", "space_group": "Immm", "property": "plasma frequency and Fermi velocity", "method": {"name": "r²SCAN", "program": "Our DFT code and BoltzTraP2 26.3.1", "known_error": "In our tests on 28 metals, its plasma frequencies missed the measured ones by 13% in the median and were mostly too high, most of all in the magnets Fe and FeSn, at 1.7 and 2.6 times the measured."}, "notes": ["BoltzTraP2 interpolated the bands from 4508 irreducible k-points. The sums over the Fermi surface are at 300 K, without spin–orbit coupling. The plasma frequency is Drude's, unscreened. All electrons are taken to have one mean free path λ, which isn't calculated. Correlations that make electrons heavier are left out.", "These are the figures of the magnetic order that is given, and can change much with that order.", "The remaining notes are on the crystal's structure and ground state.", "Er is calculated as trivalent, with its 4f electrons held in the core, so their moment and levels are left out. Its PAW file is pslibrary's, regenerated with an added f projector that was set by agreement with VASP.", "r²SCAN can give a metal moments that are too large, or that the real one lacks, and can choose the wrong order."], "values": {"plasma_frequency_eV": 3.1, "rms_fermi_velocity_1e5_m_per_s": 3.7, "resistivity_times_mean_free_path_1e-16_ohm_m2": 22.6, "lowest_plasma_frequency_eV": 2.5, "highest_plasma_frequency_eV": 3.92, "resistivity_times_mean_free_path_along_best_axis_1e-16_ohm_m2": 16.8, "resistivity_times_mean_free_path_along_worst_axis_1e-16_ohm_m2": 29.1, "spin_polarisation_of_current_percent": 68}, "structure": {"cell": {"a": 5.001, "b": 8.524, "c": 8.6}, "sites": [["Er", "2a", 0, 0, 0], ["Fe", "4h", 0, 0.258, 0.5], ["Fe", "8k", 0.25, 0.25, 0.25], ["Ga", "4g", 0, 0.333, 0], ["Ga", "4i", 0, 0, 0.345], ["Ga", "4j", 0.5, 0, 0.1862]], "relaxed_in": "r²SCAN", "starting_structure": "a calculated one from the Materials Project"}, "ground_state": {"method": "r²SCAN", "program": "our DFT code", "energy_above_hull_meV_per_atom": 0, "magnetic_order_without_4f_moments": "ferromagnetic"}, "notes_on_the_results": {"notes": ["The plasma frequency is 3.92 eV along b, 2.68 along a and 2.50 along c, with a root mean square of 3.10.", "The resistivity times λ is 16.8 × 10⁻¹⁶ Ω m² along b, 25.7 along a and 29.1 along c, with a harmonic mean of 22.6.", "The mean plasma frequency is 2.84 eV for the majority spin and 1.25 eV for the minority spin, which add in squares. In these sums the two spins have 0.29 and 0.09 states per eV and atom, with root-mean-square velocities of 3.85 and 3.14 × 10⁵ m/s. With one relaxation time, the current's spin polarisation is 68%, in favour of the majority spin."]}, "run_times": {"this_property": ["Our DFT code, r²SCAN single point with band energies, 19 runs (13 atoms, 576 k-points, spin-polarised): from 35 s (bands at 72 k-points) to 95 s (bands at 501 k-points) on 16 vCPUs (AMD EPYC), summing to 18 min.", "BoltzTraP2, band interpolation and Boltzmann transport, 4 runs (13 atoms): from 6 s (15 bands, 72 irreducible k-points) to 12 s (16 bands, 1,245 irreducible k-points) on 4 vCPUs (AMD EPYC), summing to 32 s.", "BoltzTraP2, band interpolation and Boltzmann transport (13 atoms, 16 bands, 4,508 irreducible k-points): 65 s on 32 vCPUs (Intel Xeon).", "Together these used 5.4 vCPU-hours."]}}